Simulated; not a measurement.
{"formula": "SrO2", "space_group": "I4/mmm", "property": "shifts of the vibrations at Γ with pressure", "method": {"name": "harmonic modes at Γ, from force constants by perturbation theory in r²SCAN, in cells with 2% less and more volume, with the shape and atoms relaxed", "program": "The DFT code, with our own scripts for the modes and their slopes", "known_error": "In our tests on 14 insulators without moments, half of 62 measured slopes, all under 10 cm⁻¹ per GPa, were met within 0.4, and nine in ten within 1.1."}, "notes": ["A Grüneisen parameter is −d ln ν/d ln V, and a slope is that times the frequency over the bulk modulus, both at zero pressure and 0 K.", "In our tests, two codes' Grüneisen parameters differed by up to 0.15 for lines above 170 cm⁻¹, and mostly by up to 0.4 for those from 90 to 150, and none under 90 was compared. For a line near 90 cm⁻¹ that pressure softens fast, they were −5.9 and −4.4.", "Polar modes are taken at their transverse frequencies.", "The remaining notes are on the crystal's structure and ground state.", "A real form can lie above another if it is made at high pressure or temperature. DFT can also misrank two forms, as r²SCAN puts rutile above anatase, and hcp Co above bcc.", "The gap in r²SCAN is typically 20 to 30% too narrow, by our tests."], "caution": "Some of these results are doubtful; see the notes after them.", "values": {"highest_mode_slope_cm-1_per_GPa": 6.1, "highest_mode_gruneisen_parameter": 0.56, "least_gruneisen_parameter_of_modes_from_50_cm-1": 0.56, "modes": [{"frequency_cm-1": 114, "symmetry": "Eg", "allowed_in": "Raman", "gruneisen_parameter": 7.8, "slope_cm-1_per_GPa": 10.4, "kinetic_energy_and_motion": "O 100%; turns O₂ groups"}, {"frequency_cm-1": 167, "symmetry": "A2u", "allowed_in": "infrared", "gruneisen_parameter": 4.8, "slope_cm-1_per_GPa": 9.4, "kinetic_energy_and_motion": "O 73%, Sr 27%; shifts O₂ groups"}, {"frequency_cm-1": 210, "symmetry": "Eu", "allowed_in": "infrared", "gruneisen_parameter": 2.27, "slope_cm-1_per_GPa": 5.6, "kinetic_energy_and_motion": "O 73%, Sr 27%; shifts O₂ groups"}, {"frequency_cm-1": 928, "symmetry": "A1g", "allowed_in": "Raman", "gruneisen_parameter": 0.56, "slope_cm-1_per_GPa": 6.1, "kinetic_energy_and_motion": "O 100%; stretches O–O"}], "bulk_modulus_GPa": 85, "percent_change_of_axes_for_1_percent_of_volume": {"a": 0.26, "c": 0.48}}, "structure": {"cell": {"a": 3.538, "c": 6.675}, "sites": [["Sr", "2a", 0, 0, 0], ["O", "4e", 0, 0, 0.3885]], "relaxed_in": "r²SCAN", "starting_structure": "a measured one from the Crystallography Open Database"}, "measured": ["The measured highest Raman-active phonon that isn't an LO mode is 865 cm⁻¹, by Raman scattering (de Waal et al., Journal of Raman Spectroscopy, 1998).", "A measured frequency includes anharmonicity, which a harmonic one leaves out, and a mode that the measurement doesn't see can lie higher."], "ground_state": {"method": "r²SCAN", "program": "dft", "energy_above_hull_meV_per_atom": 9, "magnetic_order": "none"}, "notes_on_the_results": {"notes": ["In its harmonic spectrum, by frozen waves, a mode at Γ or on the zone's boundary is too soft, beside the calculation's noise, to be sure of its frequency or that it's real.", "The remaining notes are on the crystal's structure and ground state.", "The crystal lies 9 meV per atom above another structure of this formula, one from OQMD in space group C2/c."]}, "run_times": {"this_property": ["r²SCAN relaxation in a fixed cell, 5 runs (3 atoms, 864 k-points): from 4 s (2 steps) to 5 s (1 step) on 4 vCPUs (AMD EPYC), summing to 22 s.", "r²SCAN DFPT Γ-point phonons with their ground state, 3 runs (3 atoms, 200 k-points): 6 to 7 s each on 4 vCPUs (AMD EPYC), summing to 20 s.", "Together these used 2.8 vCPU-minutes."]}}